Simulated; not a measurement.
{"formula": "GaSiTe", "space_group": "R-3m", "property": "Seebeck coefficient against doping and temperature", "of": {"carriers": "holes"}, "method": {"name": "Boltzmann equation at a constant relaxation time, on HSE06's bands with spin–orbit coupling, as our own script fitted them to its levels and r²SCAN's", "program": "The DFT code and BoltzTraP2 26.3.1", "known_error": "In our tests on 16 doped crystals with gaps under 1 eV in r²SCAN, it missed 66 measured coefficients by 20 μV/K in the median, and nine in ten by under 70. Our checks add no k-points between the lines that a note describes, so a value can occasionally be off by several times what they show, above all where many bands cross near an edge, as in a supercell."}, "notes": ["Each mass is that of one parabolic band with as many holes and the same conductivity or Seebeck coefficient.", "The values without an axis are for grains of all orientations side by side.", "While one sign of carrier conducts, the coefficient depends on how the relaxation time changes with energy, and not on its length. The second set of values has scattering in proportion to the density of states, which in doped crystals missed measurements by more, nearly always falling short, and sometimes had the wrong sign.", "The highest power factor is sought among the dopings of 10¹⁷ to 10²¹ per cm³ that give the coefficient the carriers' own sign, and leave the Fermi level within 0.5 eV of the gap.", "Doping only moves the Fermi level in the static crystal's bands, which is crude at 10²¹ per cm³. Phonon drag and polarons are left out, and whether the crystal can be so doped or so heated isn't calculated.", "The remaining notes are on the crystal's structure and ground state.", "Without spin–orbit coupling, a narrow gap in r²SCAN+rVV10 of a compound of Sb, Te, Hg or Tl can be too wide as well as too narrow."], "caution": "Some of these results are doubtful; see the notes after them.", "structure": {"cell": {"a": 3.982, "c": 34.869}, "sites": [["Ga", "6c", 0, 0, 0.2455], ["Si", "6c", 0, 0, 0.177], ["Te", "6c", 0, 0, 0.3841]], "relaxed_in": "r²SCAN+rVV10", "starting_structure": "a calculated one, made by putting other elements into a structure from the Materials Project or the Crystallography Open Database and relaxing it with the learned potential PET-OMat"}, "values": {"net_doping_per_cm3": [1e+18, 1e+19, 1e+20, 1e+21], "seebeck_coefficient_microvolt_per_K": {"300 K": [356, 172, 53, null], "600 K": [452, 259, 102, null], "900 K": [503, 315, 142, null]}, "seebeck_coefficient_with_scattering_by_density_of_states_microvolt_per_K": {"300 K": [302, 125, 24, null], "600 K": [392, 202, 54, null], "900 K": [445, 252, 84, null]}, "seebeck_coefficient_by_axis_microvolt_per_K": {"a": {"300 K": [357, 174, 58, null], "600 K": [459, 266, 111, null], "900 K": [505, 328, 157, null]}, "c": {"300 K": [356, 172, 51, null], "600 K": [449, 256, 97, null], "900 K": [503, 310, 135, null]}}, "conductivity_over_relaxation_time_1e18_per_ohm_m_s": {"300 K": [0.11, 1.0, 8.2, null], "600 K": [0.094, 0.92, 7.8, null], "900 K": [0.085, 0.83, 7.4, null]}, "conductivity_over_relaxation_time_by_axis_1e18_per_ohm_m_s": {"a": {"300 K": [0.044, 0.43, 3.7, null], "600 K": [0.04, 0.4, 3.6, null], "900 K": [0.038, 0.38, 3.5, null]}, "c": {"300 K": [0.23, 2.2, 17, null], "600 K": [0.2, 2.0, 16, null], "900 K": [0.18, 1.7, 15, null]}}, "undoped_seebeck_coefficient_microvolt_per_K": {"600 K": -60, "900 K": -47}, "undoped_seebeck_coefficient_with_scattering_by_density_of_states_microvolt_per_K": {"600 K": 588, "900 K": 422}, "undoped_seebeck_coefficient_by_axis_microvolt_per_K": {"a": {"600 K": -552, "900 K": -419}, "c": {"600 K": 450, "900 K": 378}}, "undoped_conductivity_over_relaxation_time_1e18_per_ohm_m_s": {"600 K": 0.00019, "900 K": 0.011}, "undoped_conductivity_over_relaxation_time_by_axis_1e18_per_ohm_m_s": {"a": {"600 K": 0.00014, "900 K": 0.0087}, "c": {"600 K": 0.00027, "900 K": 0.015}}, "undoped_carriers_of_each_sign_per_cm3": {"600 K": 1000000000000000.0, "900 K": 6.7e+16}, "fermi_level_below_the_valence_band_top_eV": {"300 K": [-0.04, 0.03, 0.19, null], "600 K": [-0.14, -0.01, 0.18, null], "900 K": [-0.27, -0.08, 0.15, null]}, "conductivity_mass_in_electron_masses": {"300 K": [0.27, 0.28, 0.34, null], "600 K": [0.3, 0.31, 0.36, null], "900 K": [0.33, 0.34, 0.38, null]}, "seebeck_mass_in_electron_masses": {"300 K": [0.34, 0.35, 0.39, null], "600 K": [0.36, 0.37, 0.39, null], "900 K": [0.38, 0.38, 0.41, null]}, "highest_power_factor_over_relaxation_time_1e10_W_per_m_K2_s": {"300 K": 3.1, "600 K": 8.4, "900 K": 15}, "doping_at_that_power_factor_per_cm3": {"300 K": 2e+19, "600 K": 5e+19, "900 K": 1e+20}, "seebeck_coefficient_at_that_power_factor_microvolt_per_K": {"300 K": 136, "600 K": 136, "900 K": 140}, "gap_of_these_bands_eV": 1.08}, "ground_state": {"method": "r²SCAN+rVV10", "program": "dft", "energy_above_hull_meV_per_atom": 25, "magnetic_order": "none"}, "notes_on_the_results": {"notes": ["The bands are r²SCAN's, corrected by a fit to HSE06's own levels at 42 k-points. Near the edges the fit misses a point that is left out of it by about 3 meV, on average.", "The bands have a gap of 1.08 eV, against a gap of 0.74 eV in r²SCAN with spin–orbit coupling.", "Within 0.3 eV of their top, the valence bands have maxima at the zone-boundary point k = (0, 0, 1.5) (one valley). Here k is in the reciprocal axes of the conventional cell. Valleys with a barrier of under 15 meV between them count as one. Where two bands cross, the interpolation can make the crossing look like a valley.", "The sums count the calculated bands' states within 1.2 eV of the band edges, with BoltzTraP2's limit on the Fermi function's argument (fd._FD_XMAX) set to 60. For the second set, our script finds the mean squared velocity at each energy in bins of 0.005 meV, on up to eight randomly shifted k-meshes.", "BoltzTraP2 interpolated the bands from 1,106 k-points that symmetry leaves distinct, and misses further points near the edges by about 1 meV. The crystal's lattice planes lie up to 11.6 Å apart, so each k-point near a band edge was put on a line of 16 across the zone, at right angles to those planes. As a check, the sums were repeated with lines of half as many, and with a Fourier series that is smoother from one line to the next, each time with other random shifts. That changes the given tables of Seebeck coefficients and conductivities by 2% or less, with a coefficient's size taken as at least 86 μV/K and at most 500.", "The undoped values hang on the gap, and the coefficient above all on the assumption that electrons and holes have the same relaxation time. At 600 and 900 K the two sets disagree even in its sign, so the bands alone don't settle it. At 600 and 900 K they hold only for a perfect crystal, since a real one's defects can outnumber so few carriers. At 300 K so few carriers cross the gap that they aren't given.", "A null Seebeck coefficient at one doping is where the Fermi level would lie over 0.5 eV beyond the gap, which wasn't calculated."]}, "run_times": {"this_property": ["r²SCAN single point, 2 runs (6 atoms): 5 s (100 k-points) and 11 s (338 k-points) on 4 vCPUs (AMD EPYC).", "r²SCAN single point with band energies, 2 runs (6 atoms, 169 k-points): 7 s (bands at 14 k-points) and 13 s (bands at 89 k-points) on 4 vCPUs (AMD EPYC).", "r²SCAN+SOC single point with band energies, 4 runs (6 atoms, 128 k-points): from 6 s (bands at 18 k-points) to 22 s (bands at 99 k-points) on 16 vCPUs, summing to 53 s.", "r²SCAN+SOC single point with band energies, 3 runs (6 atoms, 128 k-points): from 14 s (bands at 8 k-points) to 15 s (bands at 9 k-points) on 4 vCPUs (Intel Xeon), summing to 43 s.", "Gaussian-process model of a hybrid's correction to the bands, 3 runs: 1 to 2 s each on 4 vCPUs (Intel Xeon), summing to 4 s.", "HSE06+SOC single point with band energies, 2 runs (6 atoms, 49 k-points, light settings): 1.8 min (bands at 19 k-points) and 2.5 min (bands at 15 k-points) on 16 vCPUs (Intel Xeon).", "r²SCAN+SOC single point with band energies, 5 runs (6 atoms, 128 k-points): from 41 s (bands at 173 k-points) to 67 s (bands at 174 k-points) on 16 vCPUs (Intel Xeon), summing to 4.5 min.", "BoltzTraP2, band interpolation and Boltzmann transport, 3 runs (6 atoms, 7 bands): from 46 s to 87 s (both of those: 1,106 irreducible k-points) on 4 vCPUs (Intel Xeon), summing to 3.0 min.", "BoltzTraP2, band interpolation and search for valleys (6 atoms, 7 bands, 246 irreducible k-points): 18 s on 4 vCPUs (Intel Xeon).", "Together these used 2.9 vCPU-hours."]}}